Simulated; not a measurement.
{"formula": "LaNi4Zn", "space_group": "P-6m2", "property": "optical response and colour of a metal", "method": {"name": "r²SCAN", "program": "dft", "known_error": "In our tests on 21 metals, its reflectance near 633 nm missed the measured one by 4 percentage points in the median, but by 19 to 28 in copper, TiN and AuAl₂, and in an earlier test by 38 in VN."}, "notes": ["The spectrum is that of independent particles, without local fields or spin–orbit coupling. The free electrons' damping isn't calculated, but taken as 0.1 eV. The transitions between bands are smeared by 0.1 eV, and their lifetimes, which would smooth peaks and dips, are left out.", "A reflectance is a flat surface's at normal incidence, and the colour is that of its mirror reflection in daylight. They and ε are means over polarisations. The film is free-standing and has that mean ε, and the sunlight is AM1.5G. The sphere is far smaller than the wavelength, and a value for a range is a mean over photon energy.", "r²SCAN misplaces the f levels of La, so the transitions from or to them are unreliable.", "The lowest plasmon is taken as the first energy at which ε₁ rises through zero with an ε₂ under 2, or under 5 if that zero is sharp. The strongest peak of energy loss can lie far higher. Over 8 eV ε₁ often grazes zero, so the plasmon can be many eV wide, and another zero could have counted. Its energy hasn't been tested against measurement."], "values": {"unscreened_plasma_energy_of_free_electrons_eV": 3.26, "least_unscreened_plasma_energy_over_polarisations_eV": 2.89, "polarisation_of_plasmon_and_onset": "along c", "lowest_plasmon_eV": 8.94, "interband_onset_eV": null, "reflectance_percent": {"450 nm": 51, "550 nm": 60, "633 nm": 61, "650 nm": 62}, "permittivity_at_633_nm": {"ε1": -5.9, "ε2": 22}, "interband_ε2": {"0.5 eV": 61, "0.75 eV": 59, "1 eV": 48, "1.25 eV": 35, "1.5 eV": 34, "2 eV": 21, "3 eV": 12, "5 eV": 7.3}, "plasmonic_quality_−ε1/ε2_at_633_nm": 0.27, "colour_CIELAB": {"L*": 81, "a*": -1, "b*": 8, "C*": 8}, "sunlight_absorbed_by_an_opaque_piece_percent": 39, "daylight_through_a_10_nm_film_percent": 23, "width_of_hyperbolic_range_eV": 0.0, "absorption_of_a_small_sphere_in_water_um2_per_um3": {"400 to 700 nm": 17, "700 to 1350 nm": 4.1}, "mean_interband_ε2_from_800_to_2500_nm": 47}, "structure": {"cell": {"a": 5.075, "c": 3.91}, "sites": [["La", "1a", 0, 0, 0], ["Ni", "1c", "1/3", "2/3", 0], ["Ni", "3k", 0.497, 0.503, 0.5], ["Zn", "1e", "2/3", "1/3", 0]], "relaxed_in": "r²SCAN", "starting_structure": "a calculated one from the Materials Project"}, "ground_state": {"method": "r²SCAN", "program": "dft", "energy_above_hull_meV_per_atom": 18, "magnetic_order": "none"}, "notes_on_the_results": {"notes": ["The free electrons' plasma energy is 3.26 eV (2.9 across c and 3.9 along c). The plasmon is given for light polarised along c, where the crystal conducts best. That polarisation's ε₁ first rises through zero at 7.74 eV, but with an ε₂ of 2.1 that is too damped to count as a plasmon. With such a loss a zero counts only if its width is under a fifth of its energy, and this one's width is 2.83 eV. The lowest zero that is sharp, or has little loss, is the plasmon at 8.94 eV.", "For light polarised along c, the ε₂ of the transitions between bands is already over 1 at 0.3 eV, the lowest energy that is looked at, so no onset is given. A clear window, in which it stays under 1 just above the plasmon, is looked for only where the plasmon lies under 5 eV.", "At 633 nm, depending on the polarisation, it reflects 60% across c and 63% along c, a contrast of 3 points.", "The absorption of a small sphere of it in water has no strong, clear peak between 0.5 and 5 eV, but rises to 71 μm² per μm³ by 5 eV. The sphere's plasmon needs ε₁ near −3.5 and a small ε₂.", "From 0.40 eV to 1.53 eV, ε₁ is negative for one polarisation and positive for another, and that is the widest of several such stretches. But to count as hyperbolic it has to be larger in size than ε₂ in both, and no such range is 0.05 eV wide. Within that stretch it comes nearest at 0.79 eV, where ε is 15 + 58i across c and −17 + 65i along c.", "The remaining notes are on the crystal's structure and ground state.", "The crystal lies 18 meV per atom above another structure of this formula, one built by analogy with a form of LaNi₄Al, in space group Cmmm."]}, "run_times": {"this_property": ["r²SCAN single point with independent-particle optics (6 atoms, 891 k-points, 108 bands, k·p interpolation between the k-points): 87 s on 4 vCPUs (AMD EPYC)."]}}